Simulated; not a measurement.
{"case": "In in place of Ge at the interface of NiGe(010) on Ge(001)", "method": "The results below are calculated by density functional theory, and not measured. Each follows the name of its functional. The learned potential PET-MAD relaxed 217 starting structures. From its lowest and displacements of the best, r²SCAN in our DFT code (PAW, 500 eV, Gaussian smearing of 0.1 eV) relaxed 29 to 0.02 eV/Å on a shifted 3×3 k-mesh, and gave the listed sites' values on 5×5. The slab has a dipole correction. Its two ends are held, at the distance that PET-MAD's relaxation or else the clean cell gave, unless r²SCAN's stress across it was over 0.3 GPa and so reset that. HSE06, also in our DFT code, ran on the whole cell at r²SCAN's structures. Its value is its difference from r²SCAN on 2×2, added to r²SCAN's. Taking that on 2×2 with another shift instead moves the energies and shifts that are given by up to 0.04 eV. For 4 of HSE06's sites our DFT code warned that a state with a gap or unpaired electrons might lie lower, which wasn't pursued. Band edges are the bulk crystal's in the same functional, placed in the cell by the potential at its atoms. For the lower density, only each region's lowest site, and any undistorted rival of a distorted one, were relaxed again by r²SCAN in a wider cell, with spin where they had it and values on 3×3. The meshes leave a change of under about 0.03 eV between the densities unresolved. A site has spin only where a moment is given. Nothing has spin–orbit coupling.", "check_against_measurements": "This method failed its check against measurements: r²SCAN missed 14 segregation and partition energies at silicides and germanides by 0.46 eV (root mean square), against 0.28 eV for guessing zero, though nearly all of those rest on one study each and about half weren't at equilibrium. Its shifts at the lowest site missed 22 measured changes in the effective barrier, mostly at unknown densities of dopant, by 0.26 eV, against 0.29 eV for guessing no change, and had the right sign for only 11 of the 15 that were 0.1 eV or more. No measurement tested the segregation energy from the semiconductor's interior, which site is lowest, the barriers themselves, or any value in HSE06 or at the lower density.", "numerical_checks": "In 24 cases at contacts, r²SCAN single points in VASP came within 0.08 eV of our DFT code's for one segregation energy each and any shift, and a finer k-mesh moved those by up to 0.04 eV. A longer search found no lower site for that energy but for a form of Se in Si that only a dense sheet can take. A slab thinner by a fifth moved four dopants' energies at one contact by up to 0.07 eV from the semiconductor's interior and 0.13 eV from the metal's.", "limits": "This is one ordered interface at 0 K, with one dopant atom in each cell. It has no steps, dislocations, vacancies, clusters or second phases, which can dominate a real sample, and nothing tests whether so much of the dopant would dissolve.", "interface": "Calculated figures here are r²SCAN's, unless another method is named. NiGe (MnP type, space group Pnma, with a = 5.31, b = 3.45 and c = 5.80 Å before straining) is laid with its (010) face on Ge(001), and its [0 0 1] direction along the semiconductor's [1 0 0]. The semiconductor has r²SCAN's own lattice, and the contact is strained to fit it, by −2.2% along that direction and +6.9% across it. This orientation was picked because it fits a small cell, and needn't be the one in which a real film grows. The Ge ends in a plane of 4 Ge. The next plane has 2 Ge, and the one over it 4 Ni and 4 Ge. At the interface, 2 Ge lie off the contact's own sites, and are counted with it. The bonds from the semiconductor to the contact, up to 1.2 times the sum of the covalent radii, are 6 Ge–Ni of 2.45 to 2.54 Å and 4 Ge–Ge of 2.48 to 2.53 Å. The slab has 30 Å of the semiconductor under 16 Å of the contact. The contact's far face is held on the strained crystal's sites, and is bare. Hydrogen closes every bond of the semiconductor's far face. The learned potential PET-MAD searched over where each crystal ends and how the two lie, with single atoms of Ni and Ge added or removed, and r²SCAN relaxed 10 of its lowest structures. The lowest of those was taken. Short anneals with that potential then found no lower arrangement of the same atoms. The search may have missed a lower structure, and kept only abrupt ones, so any mixing or further reaction of the two crystals is left out. The structure wasn't compared with a measured one.", "definitions": "The segregation energy is that of the cell with In on the lowest site found at the interface, less that with it on the lowest found in one side's interior, both in place of Ge. It is negative where the dopant prefers the interface, which reaches from about 3.9 Å under the boundary to 4.3 Å over it. The boundary is the height at which Ge, below, meets NiGe. The energies in sites count from that lowest site at the interface. Every cell is neutral and has one dopant, so in an interior too the dopants form a sheet. Its carriers can pass to the other side, 1 to 2 nm away, so that reference isn't a bulk crystal's at a set Fermi level. The shift is the doped cell's barrier for electrons less the clean cell's, from the electrostatic potential at the deep atoms of each side, so that it includes any band bending in the first 1 to 2 nm. The barrier for holes changes by as much the other way. A barrier lies between the Fermi level and a band edge of bulk Ge, and is negative where the Fermi level is in that band. In was also tried in place of Ni or as an interstitial, with DFT only where the potential put that near the lowest. Sites that replace different atoms are compared at the chemical potentials that the crystals Ge and NiGe set.", "warnings": ["HSE06 had a coarse k-mesh here, on which other contacts' shifts were up to about 0.1 eV off.", "Some of these results are doubtful; see the notes after them."], "dopant_density_in_1e14_per_cm2": 1.55, "segregation_energy_eV": {"from the interior of Ge": {"r2SCAN": -0.84, "HSE06": -1.01}, "from the interior of NiGe": {"r2SCAN": -0.27, "HSE06": -0.33}}, "electron_barrier_shift_eV": {"r2SCAN": 0.03, "HSE06": 0.05}, "lowest_site_at_the_interface": {"relaxed_in": "r2SCAN", "place": "the first atomic layer of Ge", "sort": "in place of Ge", "height_over_the_boundary_A": -0.3, "neighbours": "1 Ni at 2.59 Å and 4 Ge at 2.63 to 3.03 Å", "replaces_atom": 78}, "partition_energy_eV": {"inside NiGe less inside Ge": {"r2SCAN": -0.56, "HSE06": -0.67}}, "barriers_eV": {"r2SCAN": {"clean": {"for electrons": 0.35, "for holes": 0.01}, "doped": {"for electrons": 0.38, "for holes": -0.02}}, "HSE06": {"clean": {"for electrons": 0.64, "for holes": 0.11}, "doped": {"for electrons": 0.69, "for holes": 0.06}}}, "at_a_lower_density_in_r2SCAN": {"dopant_density_in_1e14_per_cm2": 0.78, "segregation_energy_eV": {"from the interior of Ge": -0.74, "from the interior of NiGe": -0.31}, "electron_barrier_shift_eV": 0.01, "neighbours_at_the_interface": "1 Ni at 2.59 Å and 4 Ge at 2.64 to 3.06 Å"}, "sites": [{"relaxed_in": "r2SCAN", "place": "the interior of Ge", "sort": "in place of Ge", "height_over_the_boundary_A": -16.0, "neighbours": "4 Ge at 2.56 Å", "replaces_atom": 40, "counts_as_the_interface": false, "energy_eV": {"r2SCAN": 0.84, "HSE06": 1.01}, "raises_the_upper_ends_levels_against_the_lowers_by_eV": {"r2SCAN": -0.12}}, {"relaxed_in": "r2SCAN", "place": "the seventh atomic layer of Ge", "sort": "in place of Ge", "height_over_the_boundary_A": -8.9, "neighbours": "4 Ge at 2.56 to 2.57 Å", "replaces_atom": 54, "counts_as_the_interface": false, "energy_eV": {"r2SCAN": 0.8}}, {"relaxed_in": "r2SCAN", "place": "the third atomic layer of Ge", "sort": "in place of Ge", "height_over_the_boundary_A": -3.2, "neighbours": "4 Ge at 2.56 to 2.59 Å", "replaces_atom": 82, "counts_as_the_interface": true, "energy_eV": {"r2SCAN": 0.6, "HSE06": 0.66}, "electron_barrier_shift_eV": {"r2SCAN": 0.05, "HSE06": 0.1}}, {"relaxed_in": "r2SCAN", "place": "the first atomic layer of Ge", "sort": "in place of Ge", "height_over_the_boundary_A": -0.4, "neighbours": "2 Ni at 2.60 to 2.78 Å and 4 Ge at 2.61 to 3.07 Å", "replaces_atom": 84, "counts_as_the_interface": true, "energy_eV": {"r2SCAN": 0.12}, "electron_barrier_shift_eV": {"r2SCAN": 0.04}}, {"relaxed_in": "r2SCAN", "place": "the first atomic layer of Ge", "sort": "in place of Ge", "height_over_the_boundary_A": -0.3, "neighbours": "1 Ni at 2.59 Å and 4 Ge at 2.63 to 3.03 Å", "replaces_atom": 78, "counts_as_the_interface": true, "energy_eV": {"r2SCAN": 0.0, "HSE06": 0.0}, "electron_barrier_shift_eV": {"r2SCAN": 0.03, "HSE06": 0.05}}, {"relaxed_in": "r2SCAN", "place": "the third atomic layer of NiGe", "sort": "in place of Ge", "height_over_the_boundary_A": 3.2, "neighbours": "6 Ni at 2.53 to 2.70 Å and 2 Ge at 2.89 to 2.97 Å", "replaces_atom": 93, "counts_as_the_interface": true, "energy_eV": {"r2SCAN": 0.12, "HSE06": 0.08}, "electron_barrier_shift_eV": {"r2SCAN": 0.02, "HSE06": 0.02}}, {"relaxed_in": "r2SCAN", "place": "the third atomic layer of NiGe", "sort": "in place of Ge", "height_over_the_boundary_A": 3.4, "neighbours": "6 Ni at 2.54 to 2.71 Å and 2 Ge at 2.80 to 3.00 Å", "replaces_atom": 96, "counts_as_the_interface": true, "energy_eV": {"r2SCAN": 0.17}, "electron_barrier_shift_eV": {"r2SCAN": 0.0}}, {"relaxed_in": "r2SCAN", "place": "the interior of NiGe", "sort": "in place of Ge", "height_over_the_boundary_A": 8.4, "neighbours": "6 Ni at 2.53 to 2.65 Å and 2 Ge at 2.96 to 2.98 Å", "replaces_atom": 133, "counts_as_the_interface": false, "energy_eV": {"r2SCAN": 0.31}}, {"relaxed_in": "r2SCAN", "place": "the interior of NiGe", "sort": "in place of Ge", "height_over_the_boundary_A": 8.4, "neighbours": "6 Ni at 2.54 to 2.65 Å and 2 Ge at 2.94 to 2.96 Å", "replaces_atom": 134, "counts_as_the_interface": false, "energy_eV": {"r2SCAN": 0.27, "HSE06": 0.33}}], "change_in_an_electrons_potential_energy": {"about": "In r²SCAN, with the dopant on that lowest site: the median over the other atoms in slices of 4 Å, against the deep atoms of Ge.", "height_over_the_boundary_A": [-29, -26, -22, -17, -14, -10, -6, -2, 2, 6, 10, 14, 17], "eV": [0.0, 0.0, 0.0, 0.0, 0.01, 0.02, 0.03, 0.04, -0.01, -0.02, -0.03, -0.03, -0.03]}, "structures": {"about": "Cartesian positions in Å, both relaxed in r²SCAN. The doped one has the lowest site at the interface, and began from PET-MAD's relaxed structure. Atoms count from 1.", "cell": [[8.0261, 0.0, 0.0], [0.0, 8.0261, 0.0], [0.0, 0.0, 61.1142]], "boundary_z": 37.95, "held_atoms": [1, 2, 8, 9, 15, 16, 22, 23, 29, 30, 31, 32, 33, 34, 35, 36, 144, 145, 148, 149, 151, 152, 153, 154, 168, 169, 172, 173, 175, 176, 177, 178], "clean": ["Ge 3.985 5.715 7.808", "Ge 5.991 2.055 9.137", "Ge 5.990 4.057 10.553", "Ge 7.996 8.018 11.969", "Ge 7.996 1.998 13.388", "Ge 1.976 6.015 14.808", "Ge 1.975 8.021 16.228", "Ge 3.984 1.701 7.810", "Ge 5.990 6.068 9.138", "Ge 5.990 0.044 10.553", "Ge 7.996 4.005 11.969", "Ge 7.996 6.011 13.388", "Ge 1.976 2.002 14.808", "Ge 1.975 4.008 16.229", "Ge 7.997 5.714 7.810", "Ge 1.977 2.055 9.137", "Ge 1.977 4.057 10.553", "Ge 3.983 8.018 11.969", "Ge 3.983 1.998 13.388", "Ge 5.989 6.015 14.808", "Ge 5.988 8.021 16.229", "Ge 7.997 1.702 7.808", "Ge 1.979 6.068 9.137", "Ge 1.977 0.044 10.552", "Ge 3.983 4.005 11.969", "Ge 3.983 6.011 13.388", "Ge 5.989 2.002 14.808", "Ge 5.988 4.008 16.228", "H 3.984 4.208 7.546", "H 3.985 6.365 6.424", "H 3.985 2.345 6.423", "H 3.983 0.193 7.555", "H 7.997 6.357 6.423", "H 7.998 4.206 7.557", "H 7.997 2.353 6.425", "H 7.997 0.195 7.545", "Ge 3.982 4.007 17.649", "Ge 3.981 6.013 19.071", "Ge 5.987 1.998 20.492", "Ge 5.987 4.005 21.912", "Ge 7.994 8.017 23.334", "Ge 7.992 1.996 24.757", "Ge 1.972 6.005 26.178", "Ge 1.973 8.015 27.591", "Ge 3.988 4.002 29.017", "Ge 3.981 8.020 17.650", "Ge 3.981 2.000 19.071", "Ge 5.987 6.012 20.492", "Ge 5.986 8.018 21.915", "Ge 7.991 4.004 23.335", "Ge 7.992 6.010 24.756", "Ge 1.973 2.000 26.177", "Ge 1.970 4.002 27.607", "Ge 3.969 8.012 29.023", "Ge 7.994 4.007 17.650", "Ge 7.994 6.013 19.071", "Ge 1.974 1.999 20.492", "Ge 1.973 4.005 21.915", "Ge 3.978 8.017 23.335", "Ge 3.979 1.997 24.756", "Ge 5.986 6.013 26.178", "Ge 5.983 8.015 27.607", "Ge 7.982 3.999 29.023", "Ge 7.995 8.020 17.649", "Ge 7.994 2.000 19.071", "Ge 1.974 6.011 20.492", "Ge 1.974 8.018 21.912", "Ge 3.981 4.004 23.334", "Ge 3.979 6.009 24.757", "Ge 5.985 1.992 26.178", "Ge 5.986 4.002 27.591", "Ge 8.001 8.015 29.017", "Ge 3.977 6.003 30.444", "Ge 5.981 1.965 31.864", "Ge 5.987 4.000 33.226", "Ge 0.027 -0.008 34.689", "Ge 7.961 1.966 36.166", "Ge 1.948 5.581 37.628", "Ge 3.978 1.997 30.438", "Ge 5.988 6.033 31.862", "Ge 5.971 8.010 33.342", "Ge 7.919 3.984 34.728", "Ge 8.013 6.022 36.116", "Ge 2.004 2.338 37.580", "Ni 1.621 3.924 39.402", "Ni 3.011 1.467 39.757", "Ge 3.442 7.171 39.843", "Ge 3.871 3.699 39.835", "Ni 1.663 7.897 41.412", "Ni 1.603 3.942 43.043", "Ni 3.154 1.412 42.972", "Ni 3.164 5.394 41.358", "Ge 0.844 5.525 41.235", "Ge 3.316 7.098 43.036", "Ge 3.941 3.741 43.020", "Ge 1.482 2.252 41.350", "Ni 1.658 7.904 44.644", "Ni 3.160 5.394 44.689", "Ge 0.808 5.582 44.674", "Ge 1.494 2.205 44.670", "Ge 5.664 3.999 38.279", "Ge 7.990 1.990 30.444", "Ge 1.968 5.978 31.864", "Ge 1.974 8.013 33.226", "Ge 4.040 4.005 34.689", "Ge 3.948 5.979 36.166", "Ge 5.961 1.568 37.628", "Ge 7.991 6.010 30.438", "Ge 1.975 2.020 31.862", "Ge 1.958 3.997 33.342", "Ge 3.906 7.997 34.728", "Ge 4.000 2.009 36.116", "Ge 6.017 6.352 37.580", "Ni 5.634 7.937 39.402", "Ni 7.024 5.480 39.757", "Ge 7.455 3.158 39.843", "Ge 7.885 7.712 39.835", "Ni 5.676 3.884 41.412", "Ni 5.616 7.955 43.043", "Ni 7.167 5.425 42.972", "Ni 7.177 1.381 41.358", "Ge 4.857 1.512 41.235", "Ge 7.329 3.085 43.036", "Ge 7.954 7.754 43.020", "Ge 5.495 6.265 41.350", "Ni 5.671 3.891 44.644", "Ni 7.173 1.381 44.689", "Ge 4.821 1.569 44.674", "Ge 5.507 6.218 44.670", "Ge 1.651 8.012 38.279", "Ni 5.644 7.931 46.319", "Ni 7.140 5.427 46.346", "Ge 7.312 3.100 46.333", "Ge 7.992 7.752 46.331", "Ni 5.672 3.890 48.016", "Ni 5.629 7.937 49.647", "Ni 7.141 5.429 49.650", "Ni 7.174 1.380 47.969", "Ge 4.839 1.558 47.992", "Ge 7.332 3.082 49.636", "Ge 7.960 7.753 49.637", "Ge 5.490 6.231 47.989", "Ni 5.668 3.887 51.264", "Ni 5.629 7.942 52.956", "Ni 7.132 5.433 52.956", "Ni 7.174 1.377 51.282", "Ge 4.840 1.564 51.323", "Ge 7.310 3.095 52.956", "Ge 7.966 7.765 52.956", "Ge 5.484 6.222 51.320", "Ni 5.661 3.897 54.614", "Ni 7.165 1.387 54.614", "Ge 4.827 1.565 54.614", "Ge 5.484 6.234 54.614", "Ni 1.631 3.918 46.319", "Ni 3.127 1.414 46.346", "Ge 3.299 7.114 46.333", "Ge 3.979 3.739 46.331", "Ni 1.659 7.903 48.016", "Ni 1.616 3.924 49.647", "Ni 3.128 1.416 49.650", "Ni 3.161 5.393 47.969", "Ge 0.826 5.571 47.992", "Ge 3.319 7.095 49.636", "Ge 3.947 3.740 49.637", "Ge 1.477 2.218 47.989", "Ni 1.655 7.900 51.264", "Ni 1.616 3.929 52.956", "Ni 3.119 1.419 52.956", "Ni 3.161 5.390 51.282", "Ge 0.827 5.577 51.323", "Ge 3.296 7.108 52.956", "Ge 3.953 3.752 52.956", "Ge 1.471 2.209 51.320", "Ni 1.648 7.910 54.614", "Ni 3.151 5.400 54.614", "Ge 0.814 5.578 54.614", "Ge 1.470 2.221 54.614"], "doped": ["Ge 3.985 5.715 7.727", "Ge 5.991 2.055 9.057", "Ge 5.992 4.058 10.473", "Ge 7.999 8.022 11.891", "Ge 8.000 2.003 13.310", "Ge 1.981 6.023 14.732", "Ge 1.982 8.029 16.153", "Ge 3.984 1.701 7.729", "Ge 5.990 6.068 9.057", "Ge 5.992 0.045 10.473", "Ge 7.999 4.009 11.891", "Ge 8.000 6.016 13.311", "Ge 1.981 2.010 14.732", "Ge 1.982 4.017 16.154", "Ge 7.998 5.714 7.730", "Ge 1.977 2.055 9.057", "Ge 1.979 4.058 10.473", "Ge 3.986 8.023 11.891", "Ge 3.987 2.003 13.311", "Ge 5.994 6.023 14.732", "Ge 5.995 8.030 16.154", "Ge 7.997 1.702 7.727", "Ge 1.979 6.068 9.057", "Ge 1.979 0.045 10.473", "Ge 3.986 4.009 11.891", "Ge 3.987 6.016 13.310", "Ge 5.994 2.010 14.732", "Ge 5.996 4.017 16.154", "H 3.984 4.208 7.465", "H 3.985 6.365 6.344", "H 3.985 2.345 6.342", "H 3.983 0.193 7.475", "H 7.997 6.357 6.343", "H 7.998 4.206 7.476", "H 7.997 2.353 6.344", "H 7.998 0.195 7.464", "Ge 3.989 4.018 17.576", "Ge 3.991 6.025 18.998", "Ge 5.998 2.013 20.418", "Ge 6.000 4.019 21.839", "Ge 8.007 8.036 23.265", "Ge 8.007 2.016 24.690", "Ge 1.989 6.026 26.101", "Ge 1.992 8.033 27.516", "Ge 4.002 4.032 28.953", "Ge 3.989 8.031 17.576", "Ge 3.990 2.012 18.997", "Ge 5.998 6.027 20.420", "Ge 5.999 8.034 21.843", "Ge 8.004 4.021 23.265", "Ge 8.006 6.029 24.685", "Ge 1.989 2.022 26.110", "Ge 1.988 4.029 27.537", "Ge 3.982 8.036 28.956", "Ge 8.002 4.018 17.576", "Ge 8.004 6.025 18.998", "Ge 1.985 2.014 20.421", "Ge 1.986 4.020 21.845", "Ge 3.993 8.036 23.266", "Ge 3.996 2.017 24.689", "Ge 6.002 6.035 26.112", "Ge 6.002 8.037 27.545", "Ge 8.005 4.029 28.959", "Ge 8.003 8.031 17.575", "Ge 8.004 2.011 18.997", "Ge 1.985 6.026 20.421", "Ge 1.987 8.034 21.842", "Ge 3.997 4.021 23.264", "Ge 3.998 6.028 24.685", "Ge 6.002 2.015 26.114", "Ge 6.004 4.026 27.529", "Ge 8.026 8.036 28.948", "Ge 3.993 6.032 30.387", "Ge 6.006 1.984 31.761", "Ge 6.014 4.000 33.130", "Ge 0.034 0.041 34.632", "Ge 7.973 2.012 36.122", "In 1.995 5.433 37.612", "Ge 3.987 2.024 30.367", "Ge 6.006 6.062 31.806", "Ge 5.993 8.062 33.267", "Ge 7.915 4.032 34.668", "Ge 7.981 6.077 36.050", "Ge 2.007 2.398 37.576", "Ni 1.595 3.781 39.572", "Ni 3.020 1.483 39.766", "Ge 3.414 7.168 39.772", "Ge 3.873 3.706 39.811", "Ni 1.665 7.884 41.396", "Ni 1.592 3.932 43.058", "Ni 3.149 1.408 42.993", "Ni 3.156 5.396 41.349", "Ge 0.832 5.515 41.226", "Ge 3.309 7.097 43.024", "Ge 3.940 3.739 43.015", "Ge 1.469 2.204 41.396", "Ni 1.654 7.893 44.659", "Ni 3.155 5.391 44.674", "Ge 0.800 5.582 44.671", "Ge 1.484 2.191 44.676", "Ge 5.663 4.036 38.247", "Ge 8.025 2.014 30.369", "Ge 1.987 6.009 31.816", "Ge 1.996 8.046 33.182", "Ge 4.095 4.033 34.618", "Ge 4.048 6.013 36.074", "Ge 5.973 1.600 37.594", "Ge 8.012 6.039 30.382", "Ge 1.996 2.053 31.813", "Ge 1.981 4.031 33.303", "Ge 3.944 8.040 34.672", "Ge 4.006 2.051 36.082", "Ge 6.042 6.401 37.543", "Ni 5.623 7.964 39.388", "Ni 7.031 5.482 39.728", "Ge 7.404 3.130 39.847", "Ge 7.879 7.716 39.820", "Ni 5.665 3.910 41.399", "Ni 5.611 7.940 43.038", "Ni 7.161 5.426 42.969", "Ni 7.144 1.355 41.371", "Ge 4.835 1.515 41.247", "Ge 7.310 3.083 43.028", "Ge 7.956 7.743 43.017", "Ge 5.488 6.281 41.319", "Ni 5.668 3.887 44.650", "Ni 7.168 1.374 44.683", "Ge 4.821 1.562 44.677", "Ge 5.501 6.214 44.669", "Ge 1.651 8.078 38.277", "Ni 5.641 7.928 46.321", "Ni 7.136 5.419 46.347", "Ge 7.308 3.090 46.334", "Ge 7.983 7.747 46.337", "Ni 5.666 3.887 48.010", "Ni 5.627 7.933 49.654", "Ni 7.139 5.429 49.646", "Ni 7.173 1.376 47.984", "Ge 4.839 1.554 47.992", "Ge 7.329 3.086 49.637", "Ge 7.962 7.747 49.638", "Ge 5.486 6.229 47.990", "Ni 5.668 3.885 51.267", "Ni 5.629 7.942 52.956", "Ni 7.132 5.433 52.956", "Ni 7.173 1.376 51.277", "Ge 4.836 1.564 51.320", "Ge 7.310 3.095 52.956", "Ge 7.966 7.765 52.956", "Ge 5.483 6.219 51.323", "Ni 5.661 3.897 54.614", "Ni 7.165 1.387 54.614", "Ge 4.827 1.565 54.614", "Ge 5.484 6.234 54.614", "Ni 1.626 3.917 46.303", "Ni 3.126 1.408 46.350", "Ge 3.300 7.103 46.332", "Ge 3.971 3.738 46.327", "Ni 1.656 7.901 48.010", "Ni 1.615 3.922 49.653", "Ni 3.125 1.415 49.643", "Ni 3.159 5.387 47.974", "Ge 0.826 5.564 47.988", "Ge 3.315 7.095 49.635", "Ge 3.948 3.737 49.640", "Ge 1.474 2.220 47.986", "Ni 1.656 7.898 51.264", "Ni 1.616 3.929 52.956", "Ni 3.119 1.420 52.956", "Ni 3.158 5.390 51.283", "Ge 0.824 5.577 51.322", "Ge 3.297 7.108 52.956", "Ge 3.953 3.752 52.956", "Ge 1.472 2.206 51.321", "Ni 1.648 7.910 54.614", "Ni 3.152 5.400 54.614", "Ge 0.814 5.578 54.614", "Ge 1.471 2.221 54.614"]}, "notes_on_the_results": {"warnings": ["In r²SCAN the Fermi level of the clean and doped cells lies at or past a band edge of Ge. Carriers then limit the shift, which depends on the method's gap and the slab's thickness."]}, "run_times": ["r²SCAN relaxation in our DFT code, 31 runs (178 atoms): 524 to 1,342 s each on 16 vCPUs (AMD EPYC).", "search of the dopant's sites with the learned potential PET-MAD (178 atoms): 652 s on 16 vCPUs (AMD EPYC).", "r²SCAN single point in our DFT code, 14 runs (2 to 178 atoms): 5 to 310 s each on 16 vCPUs (AMD EPYC, Intel Xeon).", "r²SCAN single point in our DFT code, 13 runs (178 atoms): 260 to 722 s each on 32 vCPUs (AMD EPYC).", "HSE06 single point in our DFT code, 12 runs (178 atoms): 361 to 548 s each on 32 vCPUs (AMD EPYC).", "HSE06 single point in our DFT code, 3 runs (178 atoms): 15,061 to 19,688 s each on 60 vCPUs (Intel Xeon).", "r²SCAN relaxation in our DFT code, 6 runs (356 atoms): 485 to 1,111 s each on 32 vCPUs (AMD EPYC).", "r²SCAN single point in our DFT code, 4 runs (356 atoms): 541 to 1,373 s each on 60 vCPUs (AMD EPYC, Intel Xeon).", "r²SCAN band edges of a bulk crystal in our DFT code, 2 runs (2 atoms): 6 to 7 s each on 16 vCPUs (AMD EPYC).", "HSE06 band edges of a bulk crystal in our DFT code (2 atoms): 9 s on 16 vCPUs (AMD EPYC)."]}